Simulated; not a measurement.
{"formula": "LiCdInO3", "space_group": "P2_1/m", "property": "orbital make-up of the electronic states", "method": {"name": "r²SCAN, with Löwdin's projections of the states", "program": "our DFT code", "known_error": "In our tests on 61 crystals, our DFT code and VASP agreed within 0.05 eV on a centre and 1 point on a share nine times in ten, but another choice of orbitals often changes a share by 10 to 60% of itself, and typically moves a centre by 0.1 eV, or by 0.3 for an early metal's d and 0.7 for a metal's p."}, "notes": ["Our DFT code projects the states on free atoms' orbitals, made orthogonal by Löwdin's method, and our own script averages over energy, so counts and shares are approximate.", "A shell's centre is the mean energy of the middle 80% of its filled states, over all its element's atoms, and its marks are the means around their 10% and 90% points. Its count includes its share of the bonds, so a formally empty shell has one too.", "What a shell has below the lowest energy that is counted, as in the 2s bands of N, O and F, is left out, so its count can be short.", "In our tests against measurement (in arXiv:1505.05245 and arXiv:2007.11150), r²SCAN put the d states of Zn and Cd 1.6 to 3.2 eV too high.", "Energies are from the valence-band top, and states are counted down to −12 eV, or −17 for Cd 4d and In 5s. A shell may have gaps between its marks, so its centre is a mean and needn't be a level. Weight in a distant band can pull a mark far out, and the centre too.", "The shares of the highest filled and the lowest empty state are means over any states that are degenerate with them. Those within 0.3 eV can differ, since a flatter band nearby can outweigh that state.", "These states are calculated without spin–orbit coupling, which would split In 5p.", "The remaining notes are on the crystal's structure and ground state.", "The gap of an oxide of Zn, Cd, In or tetravalent Sn in r²SCAN is often half the real one."], "caution": "Some of these results are doubtful; see the notes after them.", "structure": {"cell": {"a": 5.904, "b": 3.181, "c": 7.692, "beta": 94.58}, "sites": [["Li", "2e", 0.2059, 0.25, 0.0201], ["Cd", "2e", 0.5859, 0.25, 0.2951], ["In", "2e", 0.9183, 0.25, 0.6755], ["O", "2e", 0.2175, 0.25, 0.5095], ["O", "2e", 0.6344, 0.25, 0.8256], ["O", "2e", 0.9207, 0.25, 0.168]], "relaxed_in": "r²SCAN", "starting_structure": "a calculated one from the Alexandria database"}, "values": {"filled_shells": {"Cd 4d": {"electrons_per_atom": 9.9, "centre_eV": -6.59, "lower_mark_eV": -6.9, "upper_mark_eV": -5.1}, "In 5s": {"electrons_per_atom": 0.6, "centre_eV": -4.57, "lower_mark_eV": -6.1, "upper_mark_eV": -3.4}, "In 5p": {"electrons_per_atom": 0.8, "centre_eV": -3.06, "lower_mark_eV": -5.1, "upper_mark_eV": -1.4}, "O 2p": {"electrons_per_atom": 5.1, "centre_eV": -1.93, "lower_mark_eV": -4.6, "upper_mark_eV": -0.4}}, "shares_within_0.3_eV_of_the_valence_band_top_percent": {"O 2p": 90, "Cd 4d": 7, "the rest": 3}, "shares_within_0.3_eV_of_the_conduction_band_bottom_percent": {"O 2p": 20, "In 5s": 14, "In 5p": 2, "the rest": 64}, "shares_of_the_highest_filled_state_percent": {"O 2p": 90, "Cd 4d": 7, "the rest": 2}, "shares_of_the_lowest_empty_state_percent": {"O 2p": 15, "In 5s": 14, "In 5p": 1, "Cd 4d": 1, "the rest": 69}}, "ground_state": {"method": "r²SCAN", "program": "our DFT code", "energy_above_hull_meV_per_atom": 52, "magnetic_order": "none"}, "notes_on_the_results": {"notes": ["The rest of the states lies in shells that aren't named, such as most elements' outer s, or in no orbital, as between the atoms. At the conduction-band bottom it is so large that the named shells are a poor description. Most metals' empty p shells aren't projected on, so their neighbours' counts and shares take in part of that weight."]}, "run_times": {"this_property": ["Our DFT code, r²SCAN single point with density of states (12 atoms, 160 k-points, 1,360-point k-mesh for the density of states): 29 s on 16 vCPUs (Intel Xeon)."]}}